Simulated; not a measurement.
{"fragment": "CoCl2", "formula": "CoCl2", "face": "CoSi₂(111)", "about": "Part of a network of reactions for the thermal atomic layer deposition of CoSi2 on itself. The slab was cut from the crystal at rev-vdW-DF2's lattice (a = 5.349 Å), and is 10.7 Å thick, with its lowest 50% of atoms held and Si outermost. In rev-vdW-DF2 it had the lowest surface energy of 18 endings of 9 low-index faces that aren't polar, each in its smallest cell, at chemical potentials midway between those of the film's equilibria with its two neighbouring solids. In rev-vdW-DF2's tests of this slab with Cl, CO and an adatom, a finer k-mesh than the energies' moved an energy of adsorption by up to 0.02 eV (1.6%), a wider cell (where the site was the same) by 0.01 eV (1.2%), and more held layers by 0.09 eV (7.5%), where the percentages are of those energies' mean size.", "method": "Plane-wave PAW DFT. rev-vdW-DF2 made the structures and vibrations, from starts that learned potentials proposed, and r²SCAN+rVV10, optB88-vdW and RPBE are single points on those structures. optB88-vdW is close kin to rev-vdW-DF2, so their agreement shows little, and RPBE has no dispersion, so it binds large fragments too weakly. A star marks what is adsorbed. Each fragment is alone in its cell on a clean face, where a film that grows is crowded and rough. Energies are electronic, with no zero-point energy unless they say so. The slab is Co36Si72, with its lowest 54 atoms held, in a cell of 1.12 nm² by 25 Å, with a dipole correction. Its k-mesh is 2×2 shifted for structures and 3×3 shifted for energies, which are extrapolated from a Gaussian smearing of 0.2 eV. Each energy had a search for lower electronic states. rev-vdW-DF2's also tested for a magnet, and the other methods have spin only where it found one. Free molecules and solids were relaxed in rev-vdW-DF2 too, in cells and meshes of their own, and each method has one cutoff for them and the slab. Atoms count as bonded within 1.22 times the sum of their covalent radii plus 0.1 Å, and hollows of different stacking aren't told apart. Wavenumbers are with the slab held still, so by the reduced mass the stretch of a bond to one of its atoms is too low, by up to about half where that atom is much the lighter.", "search": "The learned potential PET-MAD relaxed 112 starts, which were made by bringing the free molecule down onto the face, and as that could put its centre on the slab, 48 more that were docked. It then tried 64 changes to the lowest. Another learned potential relaxed 144 more starts. DFT relaxed 2 of the proposed structures.", "known_errors": ["Against 9 binding energies of H, O and small molecules on Ru, Rh and Ir, derived from measurements, the mean absolute error was 0.33 eV (29% of the mean size) in rev-vdW-DF2, 0.49 (43%) in r²SCAN+rVV10, 0.33 (29%) in optB88-vdW and 0.29 (25%) in RPBE. In rev-vdW-DF2, all of them were too strong. RPBE's error is mostly that of NH₃ and two alkanes, which it binds too weakly or not at all. In rev-vdW-DF2, 7 differences between them of over 0.2 eV (0.61 on average) were 25% off, and 100% had the right sign. So rev-vdW-DF2 missed our pass mark (0.2 eV and 25%, with differences under 50% off and 85% right in sign). Trends between faces are barely tested. No measured case had a halogen, a precursor or a large ligand, or was on Mo or a compound.", "In all 26 whole reactions that were checked against tabulated enthalpies (of metal halides, carbonyls and RuO₄), all four methods put the way from the gaseous precursor to the film too far uphill, by a mean 1.6 to 1.9 eV a molecule (47% to 57% of the mean size). Their spread doesn't show this error, and how it's shared among the steps is unknown.", "A random 75 early fragments were searched again, about three times as hard and from another seed. In rev-vdW-DF2 that found a state over 0.1 eV lower (3% of a mean formation energy) in 6 of them, by at most 0.8 eV. The larger ones among them had had about 50 to 65 starts on PET-MAD, where later ones have 112."], "first_starts_that_became_something_else_on_PET-MAD": {"CoCl* + Cl*": 10}, "adsorption_energy_eV": {"reaction": "CoCl2(g) → CoCl2*", "unpaired_electrons_in_the_gas": 3, "rev-vdW-DF2": -3.55, "r²SCAN+rVV10": -2.99, "optB88-vdW": -3.37, "RPBE": -2.37, "range": "1.18 eV, 38% of their mean size (0.56 eV without RPBE)", "signs": "agree"}, "formation_energy_eV": {"reaction": "Co(solid) + 2 HCl(g) → CoCl2* + H2(g)", "rev-vdW-DF2": -2.06, "r²SCAN+rVV10": -2.08, "optB88-vdW": -2.09, "RPBE": -1.44, "range": "0.65 eV, 34% of their mean size (0.03 eV without RPBE)", "signs": "agree"}, "desorption": {"about": "Whole, by detailed balance with an ideal gas, assuming that every collision sticks with no barrier, on 15 sites a nm². It may react sooner. The adsorbate's atoms vibrate harmonically on a rigid slab, with imaginary modes and those under 50 cm⁻¹ raised to that, which understates the entropy of what is loosely bound.", "°C": [200, 300, 400], "rev-vdW-DF2_zero_point_change_on_adsorbing_eV": 0.03, "free_energy_of_adsorption_at_10_Pa_eV": {"rev-vdW-DF2": [-2.2, -1.93, -1.66], "r²SCAN+rVV10": [-1.63, -1.36, -1.09], "optB88-vdW": [-2.02, -1.74, -1.47], "RPBE": [-1.01, -0.74, -0.47]}, "log10_rate_constant_per_s": {"rev-vdW-DF2": [-19.6, -13.1, -8.6], "r²SCAN+rVV10": [-13.6, -8.2, -4.4], "optB88-vdW": [-17.6, -11.5, -7.3], "RPBE": [-6.9, -2.7, 0.2], "range": [12.7, 10.4, 8.8], "range_without_RPBE": [6.0, 4.9, 4.2]}}, "in_rev-vdW-DF2": {"bonded": "Co to 3 Co and 4 Si; Cl to 1 Si (×2)", "bonds_to_the_slab_Å": {"Co1–Si(s)": [2.33, 2.33, 2.37, 2.37], "Co1–Co(s)": [2.58, 2.58, 2.63], "Cl2–Si(s)": [2.22], "Cl3–Si(s)": [2.23]}, "own_bonds_Å": {"Co1–Cl2": 2.36, "Co1–Cl3": 2.35}, "bader_charge_e": -1.14, "bader_charges_e": {"Co1": 0.09, "Cl2": -0.62, "Cl3": -0.61}, "work_function_eV": {"clean": 5.15, "with_it": 5.23}, "d_band_centre_of_the_bonded_atoms_when_clean_eV": -1.26, "largest_move_of_a_slab_atom_Å": 0.13, "wavenumbers_cm-1": "62 80 106 151 186 189 197 268 293", "poses_and_their_eV_above_it_on_the_structures_mesh": [["Co to 3 Co and 4 Si; Cl to 1 Si (×2)", 0.0], ["Co to 3 Co and 4 Si; Cl to 1 Co; Cl to 1 Si", 0.21]], "structure_Å": "Co1 0.00 0.00 0.79; Cl2 -1.45 1.13 2.27; Cl3 0.26 -1.82 2.27; Si(s) -0.02 -0.01 -1.54; Co(s) -1.88 -1.09 -0.69; Co(s) -0.02 2.12 -0.68; Co(s) 1.83 -1.08 -0.68; Si(s) 1.93 1.12 0.12; Si(s) -1.98 1.11 0.11; Si(s) -0.03 -2.27 0.11"}, "run_times": ["a search for a fragment's poses with the learned potential PET-MAD (111 atoms): 1,272 s on 16 vCPUs (AMD EPYC).", "relaxations with a learned potential, and not DFT (111 atoms): 21 s on one shared H100.", "rev-vdW-DF2 relaxation of a slab, 3 runs (108 to 111 atoms): 32 to 133 s each on 16 vCPUs (AMD EPYC).", "rev-vdW-DF2 single point on a slab, with a search for lower electronic states, 3 runs (108 to 111 atoms): 21 to 331 s each on 16 vCPUs (AMD EPYC).", "r²SCAN+rVV10 single point on a slab, with a search for lower electronic states, 2 runs (108 to 111 atoms): 135 to 141 s each on 16 vCPUs (AMD EPYC).", "optB88-vdW single point on a slab, with a search for lower electronic states, 2 runs (108 to 111 atoms): 38 to 58 s each on 16 vCPUs (AMD EPYC).", "RPBE single point on a slab, with a search for lower electronic states, 2 runs (108 to 111 atoms): 31 to 45 s each on 16 vCPUs (AMD EPYC).", "rev-vdW-DF2 force constants of an adsorbate by finite differences in the DFT code (111 atoms): 295 s on 16 vCPUs (AMD EPYC)."]}